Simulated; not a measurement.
{"formula": "NiPt", "space_group": "I4_1/amd", "property": "phonon-limited electrical resistivity", "method": {"name": "Harmonic phonons and their coupling to each spin's electrons by linear response in PBEsol, without spin–orbit coupling, and then the Boltzmann equation with the spins held in the ground state's order, whose result our own script scales to the converged plasma energies", "program": "dft", "known_error": "It leaves out magnons and disorder of the spins, and in our tests it gave 0.24 to 0.79 times the measured resistivities of seven magnets that are ordered at 300 K, and Fe's current a polarisation of 21%, against 77% measured in a film (arXiv:2412.20531)."}, "notes": ["Ni and Pt are ordered here on sites with like surroundings, over which a real sample may mix them at random. The resistivity is the ordered model's. Scattering by disorder is left out, and can far outweigh the phonons', so the disordered alloy's may be many times higher.", "The mesh of phonons stands for a supercell 11 Å wide.", "The resistivity that is given without an axis is the inverse of the conductivity's mean over directions, any mean free path is a mean too, and each plasma energy a root mean square.", "Magnons and disorder of the spins are left out. They add to the resistivity and mix the two spins' currents, the more so the nearer the ordering temperature is, which isn't calculated here. Spin–orbit coupling, which mixes the spins, is left out too, and may matter with Pt.", "A magnet's phonons are interpolated plainly, with no correction from the mesh for the Fermi surface, which can put λ a fifth or more off.", "These numbers are for spins that are held in order, which can itself make directions differ. If the real crystal orders only below 300 K, or not at all, then at 300 K its current isn't polarised, and any disordered moments may scatter more than the phonons do.", "It's in PBEsol since we don't run r²SCAN's linear response on magnets.", "The remaining notes are on the crystal's structure and ground state.", "r²SCAN can give a metal moments that are too large, or that the real one lacks, and can choose the wrong order."], "caution": "Some of these results are doubtful; see the notes after them.", "values": {"resistivity_300K_microohm_cm": 6.3, "resistivity_by_axis_300K_microohm_cm": {"a": 5.8, "c": 7.7}, "current_weighted_mean_free_path_300K_nm": 26, "currents_spin_polarisation_towards_the_majority_percent": 53, "largest_size_of_that_polarisation_along_any_direction_percent": 66, "carriers_by_spin": {"majority": {"plasma_energy_eV": 3.5, "states_at_fermi_level_per_eV_per_atom": 0.2, "electron_phonon_coupling_lambda": 0.082, "transport_electron_phonon_coupling": 0.083}, "minority": {"plasma_energy_eV": 4.1, "states_at_fermi_level_per_eV_per_atom": 0.91, "electron_phonon_coupling_lambda": 0.33, "transport_electron_phonon_coupling": 0.36}}}, "structure": {"origin_choice": 2, "cell": {"a": 3.712, "c": 7.631}, "sites": [["Ni", "4a", 0, 0.75, 0.125], ["Pt", "4b", 0, 0.25, 0.375]], "relaxed_in": "r²SCAN", "starting_structure": "a calculated one from the Alexandria database"}, "ground_state": {"method": "r²SCAN", "program": "dft", "energy_above_hull_meV_per_atom": 39, "magnetic_order": "ferromagnetic"}, "notes_on_the_results": {"notes": ["The values aren't for the structure given, but for the one to which it relaxes again in PBEsol, where its volume is 2.0% smaller. The moments within its atoms' spheres are 20% below the ground state's, and its net moment is 1.05 μB per formula unit, against the ground state's 1.27.", "The current is shared between the spins by Ziman's formula, as if only phonons scattered, and no collision flipped a spin. Its polarisation is then +53% in the mean over directions, and runs from +48% to +66% with the direction.", "Any mean free path isn't scaled to the converged plasma energies, and its convergence wasn't checked. With an eighth of the points on the mesh for the Fermi surface, the resistivity differs by up to 3%. For a spin that carries much of the current, the density of states on the mesh for the Fermi surface is 9% below the converged one, so λ is probably about as much too low. The phonons' own mesh wasn't refined. The phonons were calculated directly at none of the wavevectors that would double the primitive cell, so an instability there could be missed.", "The remaining notes are on the crystal's structure and ground state.", "The crystal lies 39 meV per atom above another structure of this formula, one from the Materials Project in space group P4/mmm."]}, "run_times": {"this_property": ["PBEsol single point (4 atoms, 200 k-points, spin-polarised): 9 s on 4 vCPUs (Intel Xeon).", "PBEsol relaxation (4 atoms, 800 k-points, spin-polarised, 7 steps): 23 s on 4 vCPUs (Intel Xeon).", "PBEsol relaxation (4 atoms, 3,888 k-points, spin-polarised, 4 steps): 16 s on 16 vCPUs (Intel Xeon).", "PBEsol DFPT electron–phonon coupling with its ground state and Boltzmann resistivity (4 atoms, 9×9×9 k-mesh, 3×3×3 q-mesh, 22×22×22 fine k- and q-mesh, spin-polarised): 16 min on 60 vCPUs (Intel Xeon).", "Together these used 16 vCPU-hours."]}}